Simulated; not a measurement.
{"formula": "La2Pt8As", "space_group": "Amm2", "property": "orbital make-up of the electronic states", "method": {"name": "r²SCAN, with Löwdin's projections of the states", "program": "our DFT code", "known_error": "In our tests on 61 crystals, our DFT code and VASP agreed within 0.05 eV on a centre and 1 point on a share nine times in ten, but another choice of orbitals often changes a share by 10 to 60% of itself, and typically moves a centre by 0.1 eV, or by 0.3 for an early metal's d and 0.7 for a metal's p."}, "notes": ["Our DFT code projects the states on free atoms' orbitals, made orthogonal by Löwdin's method, and our own script averages over energy, so counts and shares are approximate.", "A shell's centre is the mean energy of the middle 80% of its filled states, over all its element's atoms, and its marks are the means around their 10% and 90% points. Its count includes its share of the bonds, so a formally empty shell has one too.", "Energies are from the Fermi level, and states are counted down to −12 eV, or −17 for La 5d, As 4s and As 4p. A shell may have gaps between its marks, so its centre is a mean and needn't be a level. Weight in a distant band can pull a mark far out, and the centre too.", "Densities of states are of both spins, and are converged to about 5%, except beside narrow peaks and in dips. Those at the Fermi level are averaged over about 0.1 eV, so beside a steep edge they take in its tail.", "The rest of the states lies in shells that aren't named, such as most elements' outer s, or in no orbital, as between the atoms. Most metals' empty p shells aren't projected on, so their neighbours' counts and shares take in part of that weight.", "The d shell of La is wide enough to take in part of the neighbours' states, so its weight in the filled states and at the Fermi level can be too high.", "The f shell of La is empty in the free atom, so its count is mixed in from other states, and its weight in the filled states and at the Fermi level depends much on the projection.", "These states are calculated without spin–orbit coupling, which would split Pt 5d."], "values": {"filled_shells": {"La 5d": {"electrons_per_atom": 2.0, "centre_eV": -3.38, "lower_mark_eV": -6.3, "upper_mark_eV": -0.9}, "La 4f": {"electrons_per_atom": 0.2, "centre_eV": -2.33, "lower_mark_eV": -5.0, "upper_mark_eV": -0.6}, "Pt 5d": {"electrons_per_atom": 8.9, "centre_eV": -3.44, "lower_mark_eV": -5.7, "upper_mark_eV": -1.3}, "As 4s": {"electrons_per_atom": 1.5, "centre_eV": -12.69, "lower_mark_eV": -13.3, "upper_mark_eV": -5.9}, "As 4p": {"electrons_per_atom": 3.5, "centre_eV": -5.23, "lower_mark_eV": -7.4, "upper_mark_eV": -1.3}}, "states_at_the_fermi_level_per_eV_per_atom": 0.41, "mean_states_per_eV_per_atom_in_ranges_from_the_fermi_level": {"−1.5 to 0 eV": 0.66, "−0.3 to 0 eV": 0.45, "0 to 0.3 eV": 0.45, "0 to 1.5 eV": 0.44}, "shares_at_the_fermi_level_percent": {"Pt 5d": 60, "La 5d": 13, "As 4p": 6, "La 4f": 2, "As 4s": 1, "the rest": 18}, "states_at_the_fermi_level_per_eV_per_atom_of_its_element": {"La 5d": 0.3, "La 4f": 0.042, "Pt 5d": 0.34, "As 4s": 0.046, "As 4p": 0.26}}, "structure": {"cell": {"a": 4.289, "b": 17.724, "c": 5.511}, "sites": [["La", "4d", 0, 0.1253, 0], ["Pt", "2a", 0, 0, 0.487], ["Pt", "2b", 0.5, 0, 0.149], ["Pt", "4d", 0, 0.2024, 0.4951], ["Pt", "4e", 0.5, 0.1132, 0.4922], ["Pt", "4e", 0.5, 0.2484, 0.24], ["As", "2b", 0.5, 0, 0.7282]], "relaxed_in": "r²SCAN", "starting_structure": "a calculated one, made by putting other elements into a structure from the Materials Project or the Crystallography Open Database and relaxing it with the learned potential PET-OMat"}, "ground_state": {"method": "r²SCAN", "program": "our DFT code", "energy_above_hull_meV_per_atom": 0, "magnetic_order": "none"}, "notes_on_the_results": {"notes": ["Within 1.5 eV of the Fermi level the density of states, per eV and atom and averaged over about 0.1 eV, is highest (1.13) at the lower end of that range. Within 1.5 eV of the Fermi level it is lowest (0.39) at −0.60 eV."]}, "run_times": {"this_property": ["Our DFT code, r²SCAN single point with density of states (11 atoms, 392 k-points, 2,535-point k-mesh for the density of states): 1.7 min on 16 vCPUs (AMD EPYC)."]}}